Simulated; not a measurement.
{"formula": "In2TeO6", "space_group": "P321", "property": "quasiparticle band gap", "method": {"name": "G₀W₀ from r²SCAN, without phonons or spin–orbit coupling, but for the values that name the coupling", "program": "dft", "known_error": "In our tests on 25 oxides such as SnO₂, CaO and LaAlO₃, G₀W₀ from r²SCAN missed 12 measured band gaps by 0.4 eV on average, either way, and lay 0.3 above 13 edges of absorption."}, "notes": ["For the gap with spin–orbit coupling, each band edge is moved as the coupling moves it in r²SCAN.", "Excitons absorb light below this gap: by some tens of meV in a covalent semiconductor, by up to several tenths of an eV in an oxide, and by 1 to 4 eV where molecular ions or separate groups, such as NO₂⁻ or VO₄³⁻, hold them.", "The DFT code gives the quasiparticle levels, and our own scripts extrapolate them in plane waves and k-points and interpolate them onto a denser mesh of k-points.", "Coordinates of k are in the reciprocal axes of the conventional cell."], "caution": "Some of these results are doubtful; see the notes after them.", "values": {"band_gap_eV": 3.61, "gap_type": "direct, or nearly so", "valence_top_at": "Γ", "conduction_bottom_at": "Γ", "least_direct_gap_eV": 3.61, "numerical_error_eV": 0.07, "quasiparticle_weight_at_valence_top": 0.77, "quasiparticle_weight_at_conduction_bottom": 0.84, "gap_between_the_same_states_in_r²SCAN_eV": 2.06, "gap_between_the_same_states_with_bare_exchange_eV": 11.3, "band_gap_with_spin_orbit_eV": 3.61, "least_direct_gap_with_spin_orbit_eV": 3.61}, "structure": {"cell": {"a": 8.923, "c": 4.845}, "sites": [["In", "3e", 0.3698, 0, 0], ["In", "3f", 0.7065, 0, 0.5], ["Te", "1a", 0, 0, 0], ["Te", "2d", "1/3", "2/3", 0.4913], ["O", "6g", 0.0864, 0.2059, 0.2194], ["O", "6g", 0.1285, 0.5887, 0.2677], ["O", "6g", 0.2206, 0.46, 0.7148]], "relaxed_in": "r²SCAN", "starting_structure": "a calculated one from the Materials Project"}, "ground_state": {"method": "r²SCAN", "program": "dft", "energy_above_hull_meV_per_atom": 0, "band_gap_eV": 2.05, "band_gap_with_spin_orbit_eV": 2.05, "magnetic_order": "none"}, "notes_on_the_results": {"notes": ["Other k-points, in another valley or along a flat band, lie so near an edge in energy that whether the gap is direct is too close to tell. Taken at face value, the valence band is about as high at a point near k = (0, 0, 0.25) as at Γ.", "In r²SCAN the valence-band top is at a point near k = (0, 0, 0.27), where G₀W₀'s band is too near its own top to tell which is higher.", "On 16 k-points, with the screening and the empty bands cut off at 100 eV, G₀W₀'s gap is an unconverged 3.23 eV. Extrapolating the mesh, from 9 and 16 points, changes that by +0.01 eV. Extrapolating the basis, by runs with harder PAW files and cutoffs of up to 260 eV on a coarser mesh, and by a remainder that is fitted to higher cutoffs in small cells, changes it by +0.37 eV. The numerical error is about ±0.07 eV, mostly from the basis.", "Spin–orbit coupling changes r²SCAN's gap by under 0.02 eV.", "The remaining notes are on the crystal's structure and ground state.", "An estimate puts this formula's other structure higher. It rests on a stored DFT result in the DFT code's r²SCAN+rVV10, shifted by a fit to the scale of the DFT code's r²SCAN. Only the shift depends on a structure that a learned potential relaxed."]}, "run_times": {"this_property": ["G₀W₀@r²SCAN quasiparticle energies with their ground state, 4 runs (27 atoms): from 15 s (2 k-points, 876 bands, 100 eV screening cutoff) to 60 s (2 k-points, 1,749 bands, 165 eV screening cutoff) on 4 vCPUs (AMD EPYC), summing to 2.5 min.", "G₀W₀@r²SCAN quasiparticle energies with their ground state, 2 runs (27 atoms): 26 s (16 k-points, 876 bands, 100 eV screening cutoff) and 88 s (2 k-points, 3,322 bands, 260 eV screening cutoff) on 16 vCPUs.", "r²SCAN single point with band energies, 2 runs (27 atoms, 36 k-points): 12 s (bands at 3 k-points) and 19 s (bands at 1 k-point) on 4 vCPUs.", "r²SCAN+SOC single point with band energies (27 atoms, 36 k-points, with a search for the band edges over many further k-points): 33 s on 16 vCPUs (AMD EPYC).", "Together these used 51 vCPU-minutes."]}}